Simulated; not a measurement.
{"formula": "Na2Ti3O7", "space_group": "P2_1/m", "property": "lattice thermal conductivity", "of": {"temperature_K": 600}, "method": {"name": "the phonons' Boltzmann equation with three-phonon, four-phonon and isotope scattering, and wave-like tunnelling between branches, on forces from r²SCAN", "program": "The DFT code, phono3py 4.13 and FourPhonon 1.3, with our own scripts for the force constants", "known_error": "In our tests near 300 K, some in PBEsol, crystals that were too anharmonic for this method or had imaginary modes came out at 0.3 to 4 times the measured value."}, "notes": ["An element's sites are numbered in the order in which the structure lists them.", "Wavevectors q are in the reciprocal axes of the conventional cell.", "The remaining notes are on the crystal's structure and ground state.", "In a wide-gap oxide of Ti, V, Nb, Ta, Mo or W, the gap in r²SCAN is typically 0 to 15% below the measured edge of absorption, by our tests."], "caution": "Some of these results are doubtful; see the notes after them.", "structure": {"cell": {"a": 8.553, "b": 3.785, "c": 9.135, "beta": 101.77}, "sites": [["Na", "2e", -0.001, 0.25, 0.1583], ["Na", "2e", 0.1818, 0.25, 0.5872], ["Ti", "2e", 0.5309, 0.25, 0.28], ["Ti", "2e", 0.6474, 0.25, 0.9851], ["Ti", "2e", 0.7496, 0.25, 0.676], ["O", "2e", 0.3034, 0.25, 0.3169], ["O", "2e", 0.415, 0.25, 0.0436], ["O", "2e", 0.5152, 0.25, 0.7534], ["O", "2e", 0.6497, 0.25, 0.4625], ["O", "2e", 0.7188, 0.25, 0.1878], ["O", "2e", 0.8255, 0.25, 0.909], ["O", "2e", 0.9446, 0.25, 0.6536]], "relaxed_in": "r²SCAN", "starting_structure": "a measured one from the Crystallography Open Database"}, "values": {"conductivity_W_per_m_K": null}, "ground_state": {"method": "r²SCAN", "program": "dft", "energy_above_hull_meV_per_atom": 8, "magnetic_order": "none"}, "notes_on_the_results": {"notes": ["The conductivity isn't settled, since at 600 K the calculated widths of its phonons are on average 15.2% of their frequencies, counting none as over 100%, and we trust this perturbation theory only up to 8%. Without four-phonon scattering, whose calculated rates are unsure once they are so high, the mean width would be 8.5%. The fitted force constants give no imaginary phonon.", "The solution itself came to 1.60 W/(m K), as a mean over directions. That and the figures below may be far off, and count as no values. In our tests, crystals that were too anharmonic mostly came out at 0.4 to 0.9 times their measured conductivities, but CuI at 4 times. The force constants were fitted to the forces in 70 randomly displaced supercells, with Born charges found by perturbation theory with r²SCAN.", "By direction, the solution came to 1.19 W/(m K) along a, 1.97 along b and 1.66 along c, and its principal values are 1.15, 1.66 and 1.97. The lowest lies 4° from the normal to b and c.", "The heat capacity is 3.18 MJ/(m³ K). In displacements as large as classical thermal motion's, the cubic forces are 21% of the harmonic ones. The strongest bonds set that figure, which says little of a loosely held atom. Over all the modes, most of which carry little heat, the phonons' widths are on average 15.2% of their frequencies, and would be 8.5% without four-phonon scattering. Four-phonon collisions make 28% of the scattering of those that carry the heat.", "Half of the heat is carried by phonons below 135 cm⁻¹, and nine tenths below 640, in a spectrum that reaches 954. Half is carried by free paths of over 0.78 nm, in modes that hold 2.1% of the heat capacity. Half is carried by phonons that are faster than 2.8 km/s, and half by those that live longer than 0.25 ps. These medians follow whichever modes still carry the heat, so more scattering can raise them.", "By frequency, in steps of 100 cm⁻¹ from zero, the shares of the heat are 47, 10, 7, 12, 7, 5, 5 and 4%, with 3% above 800. By branch, counted from the lowest at each wavevector, the first 6 carry 10, 20, 9, 2, 6 and 1%, and the other 66 together 52%.", "These are the 8 modes with the largest shares of the heat on this mesh of 275 wavevectors, each with its number of equivalent wavevectors, its frequency, speed and lifetime, and their joint share: branch 2 at q = (1/5, 0, 0), ×2, 24 cm⁻¹, 2.8 km/s, 23 ps, 6.1%; branch 2 at q = (0, 0, 1/5), ×2, 29 cm⁻¹, 3.9 km/s, 8.0 ps, 3.6%; branch 3 at q = (1/5, 0, 0), ×2, 50 cm⁻¹, 5.9 km/s, 2.9 ps, 3.4%; branch 1 at q = (0, 1/11, 0), ×2, 26 cm⁻¹, 3.4 km/s, 6.9 ps, 2.8%; branch 2 at q = (1/5, 1/11, 0), ×4, 40 cm⁻¹, 3.1 km/s, 3.5 ps, 2.0%; branch 3 at q = (0, 0, 1/5), ×2, 47 cm⁻¹, 5.3 km/s, 2.3 ps, 2.0%; branch 5 at q = (0, 1/11, 1/5), ×4, 82 cm⁻¹, 5.7 km/s, 1.1 ps, 2.0%; branch 1 at q = (0, 1/11, 1/5), ×4, 34 cm⁻¹, 3.4 km/s, 2.6 ps, 1.7%. The modes nearest Γ also stand for the longer waves that the mesh misses, so their shares, and those of the lowest frequencies, depend on the mesh. The four-phonon rates are sampled at random, so the lifetime and share of a mode that is scattered mostly that way can be far off.", "It would be 21% higher without four-phonon scattering, the same with one isotope of each element, and the same by relaxation times, which treat every collision as resisting the flow. Tunnelling between modes gives 64% of it, or 1.0 W/(m K), which is left out of the shares of the heat above. Our own correction for the longest sound waves, which phono3py's mesh samples poorly, gives 5% of the conductivity. In grains of 100 nm, whose walls scatter every phonon, it is 1.55 W/(m K), or 97% as much. That includes 1.0 W/(m K) of tunnelling, which was calculated again with the walls' scattering added to the modes' widths. Of the heat in those grains, tunnelling aside, half is carried below 171 cm⁻¹ and nine tenths below 658, and the lowest three branches carry 34%. With tunnelling, the conductivity within such a grain is 1.12 W/(m K) along a, 1.94 along b and 1.63 along c. Tunnelling isn't calculated again for the mean values without four-phonon scattering and with one isotope of each element, but is held at 1.0 W/(m K).", "By the fitted force constants, the lowest optical mode at Γ is 69 cm⁻¹, moving the atoms mostly along c, with 91% of its kinetic energy on Na (87% on Na2); and the lowest mode of the waves that double the cell, at q = (1/2, 0, 0), is 44 cm⁻¹, moving the atoms mostly along b, with 54% of its kinetic energy on Ti (23% on Ti2 and 19% on Ti1) and 36% on O. A mode can be low because its atoms are heavy, so these shares needn't show which atom is held most loosely.", "At 600 K its phonons are strongly damped. Heat then also shifts their frequencies, which is left out, and can change the value by a third or more.", "A separate calculation of its harmonic spectrum, by frozen waves, found no imaginary mode at its own wavevectors."]}, "run_times": {"this_property": ["Drawing of randomly displaced supercells: 3 s on 4 vCPUs (AMD EPYC).", "r²SCAN single point, 74 runs: from 10 s (120 atoms, 2 k-points) to 33 s (120 atoms, 2×2×2 k-mesh) on 16 vCPUs, summing to 18 min.", "r²SCAN DFPT permittivity and Born charges with their ground state (24 atoms, 36 k-points, further k-points of its own for the field's response): 32 s on 4 vCPUs (AMD EPYC 9R45).", "phono3py and FourPhonon, phonon Boltzmann transport with three-phonon scattering and randomly sampled four-phonon processes, after a fit of force constants to given forces (24 atoms, 275 three-phonon q-points): 12 min on 16 vCPUs (AMD EPYC).", "Together these used 8.1 vCPU-hours."]}}